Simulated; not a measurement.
{"formula": "SmRuSi", "space_group": "P4/nmm", "property": "relaxed structure and formation energy", "method": {"name": "r²SCAN", "program": "our DFT code", "known_error": "On compounds of trivalent lanthanides with 4f in the core in our tests, it missed measured volumes by 1.5% and five formation enthalpies by 0.1 eV per atom on average. Its competing phases and elements may have used one too. Put on one zero, their energies agreed within 0.13 meV per atom in nine of ten, but about one magnetic run in fifty ended in another state."}, "notes": ["A learned potential took the relaxation's first steps, and DFT finished it. No distortion of lower symmetry was looked for, except any that an order of spins or orbitals brings, so the crystal may be unstable against one.", "The hull is built from a list of measured and predicted phases of these elements, in the same method. Most of those were relaxed by a learned potential and then loosely by DFT, which in a few left the potential's cell as it was.", "The states at the Fermi level are averaged over about 0.1 eV.", "The formation energy is relative to rhombohedral Sm, hcp Ru and diamond Si.", "Sm is calculated as trivalent, with its 4f electrons held in the core, so their moment and levels are left out. Its PAW file is pslibrary's, regenerated with an added f projector that was set by agreement with VASP.", "Holding 4f in the core leaves false steps in formation energy from one lanthanide to the next. The energy above the hull mostly cancels these steps. A frozen 4f shell overstates the lanthanides' contraction. In our r²SCAN tests against measured cells, insulators' volumes were typically 2% too large with Pr or Nd and 1 to 2% too small with Dy to Tm, against 0.5% too large with Y, La or Lu."], "caution": "Some of these results are doubtful; see the notes after them.", "structure": {"origin_choice": 2, "cell": {"a": 4.217, "c": 6.736}, "sites": [["Sm", "2c", 0.25, 0.25, 0.3189], ["Ru", "2a", 0.75, 0.25, 0], ["Si", "2c", 0.25, 0.25, 0.8216]], "relaxed_in": "r²SCAN", "before_relaxation": {"source": "a measured one from the Crystallography Open Database", "space_group": "P4/nmm", "origin_choice": 2, "cell": {"a": 4.183, "c": 6.686}, "sites": [["Sm", "2c", 0.25, 0.25, 0.321], ["Ru", "2a", 0.75, 0.25, 0], ["Si", "2c", 0.25, 0.25, 0.825]]}}, "values": {"formation_energy_eV_per_atom": -0.862, "energy_above_hull_meV_per_atom": 0, "band_gap_eV": 0.0, "states_at_fermi_level_per_eV_per_atom": 0.72, "unenhanced_sommerfeld_coefficient_mJ_per_K2_per_mol_of_atoms": 1.7, "density_g_per_cm3": 7.75, "volume_Å3_per_atom": 19.96, "magnetic_order_without_4f_moments": "none", "dimensions_of_bonding": 3, "is_polar": false, "nearest_neighbours_Å": {"Ru–Si": 2.43, "Sm–Ru": 3.01}, "neighbours": {"Sm": "4 Ru at 3.01 Å, 6 Si (4 at 3.13, 1 at 3.35 and 1 at 3.39 Å) and 4 Sm at 3.85 Å", "Ru": "4 Si at 2.43 Å, 4 Ru at 2.98 Å and 4 Sm at 3.01 Å", "Si": "4 Ru at 2.43 Å and 6 Sm (4 at 3.13, 1 at 3.35 and 1 at 3.39 Å)"}, "shortest_distances_of_other_pairs_Å": {"Si–Si": 3.83}, "lowest_mixture_of_other_formulas": [{"formula": "Sm3Ru2Si2", "space_group": "Pbcm", "share_of_atoms": 0.583, "formation_energy_eV_per_atom": -0.736, "structure_is_from": "the Materials Project"}, {"formula": "SmRu2Si2", "space_group": "I4/mmm", "share_of_atoms": 0.417, "formation_energy_eV_per_atom": -0.966, "structure_is_from": "the Materials Project"}], "energy_above_that_mixture_meV_per_atom": -30}, "measured": ["Measured at an unlisted temperature: a = 4.183 Å and c = 6.686 Å (Welter et al., Journal of Alloys and Compounds 202, 165, 1993; COD 1536476). The relaxed volume is 2.4% larger. In the measured cell, the relaxed fractional coordinates put every atom within 0.03 Å of its measured place.", "The measured magnetic order of its Sm atoms is ferromagnetic, by magnetic measurements, at low temperature (quoted by Gupta et al., arXiv:1411.4391, 2014). The calculation holds the 4f electrons of Sm in the core, and so leaves out their moments.", "The measured Curie temperature of its Sm atoms is 65 K, by magnetic measurements (quoted by Gupta et al., arXiv:1411.4391, 2014). The calculation holds the 4f electrons of Sm in the core, and so leaves out their moments.", "A real order can be non-collinear, or repeat over a longer distance than any of the few arrangements that are calculated.", "Measured: volume 19.50 Å³/atom (diffraction)."], "notes_on_the_results": {"notes": ["Learned potentials relaxed some other structures of this formula and put them higher, and DFT didn't calculate them, so one may still be lower. The nearest is in space group Pnma, and is estimated to lie about 45 meV per atom higher.", "The relaxed crystal is itself among the listed phases, one from the Materials Project, and the Materials Project or the COD lists a sample in its space group.", "No lower state came from starting with parallel or opposed spins."]}, "run_times": {"relaxation_and_ground_state": ["Our DFT code, r²SCAN single point, 11 runs: from 6 s (6 atoms, 294 k-points, light settings) to 27 s (12 atoms, 144 k-points, spin-polarised, light settings) on 4 vCPUs (AMD EPYC), summing to 2.3 min.", "Our DFT code, r²SCAN single point (12 atoms, 144 k-points, spin-polarised, light settings): 16 s on 16 vCPUs (AMD EPYC).", "Our DFT code, r²SCAN relaxation (6 atoms, 384 k-points, 5 steps): 14 s on 4 vCPUs (AMD EPYC).", "Our DFT code, r²SCAN single point with band energies (6 atoms, 384 k-points, bands at 186 k-points): 13 s on 4 vCPUs (AMD EPYC).", "Together these used 15 vCPU-minutes."]}}